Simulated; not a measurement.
{"formula": "Pt6CdSn", "space_group": "P4/mmm", "property": "orbital make-up of the electronic states", "method": {"name": "r²SCAN, with Löwdin's projections of the states", "program": "our DFT code", "known_error": "In our tests on 61 crystals, our DFT code and VASP agreed within 0.05 eV on a centre and 1 point on a share nine times in ten, but another choice of orbitals often changes a share by 10 to 60% of itself, and typically moves a centre by 0.1 eV, or by 0.3 for an early metal's d and 0.7 for a metal's p."}, "notes": ["Our DFT code projects the states on free atoms' orbitals, made orthogonal by Löwdin's method, and our own script averages over energy, so counts and shares are approximate.", "A shell's centre is the mean energy of the middle 80% of its filled states, over all its element's atoms, and its marks are the means around their 10% and 90% points. Its count includes its share of the bonds, so a formally empty shell has one too.", "In our tests against measurement (in arXiv:1505.05245 and arXiv:2007.11150), r²SCAN put the d states of Zn and Cd 1.6 to 3.2 eV too high.", "Energies are from the Fermi level, and states are counted down to −12 eV, or −17 for Cd 4d, Sn 5s and Sn 5p. A shell may have gaps between its marks, so its centre is a mean and needn't be a level. Weight in a distant band can pull a mark far out, and the centre too.", "Densities of states are of both spins, and are converged to about 5%, except beside narrow peaks and in dips. Those at the Fermi level are averaged over about 0.1 eV, so beside a steep edge they take in its tail.", "The rest of the states lies in shells that aren't named, such as most elements' outer s, or in no orbital, as between the atoms. Most metals' empty p shells aren't projected on, so their neighbours' counts and shares take in part of that weight.", "These states are calculated without spin–orbit coupling, which would split Pt 5d and Sn 5p."], "values": {"filled_shells": {"Pt 5d": {"electrons_per_atom": 9.1, "centre_eV": -3.11, "lower_mark_eV": -5.5, "upper_mark_eV": -1.0}, "Cd 4d": {"electrons_per_atom": 10.0, "centre_eV": -8.75, "lower_mark_eV": -8.9, "upper_mark_eV": -7.4}, "Sn 5s": {"electrons_per_atom": 1.5, "centre_eV": -7.87, "lower_mark_eV": -10.5, "upper_mark_eV": -0.7}, "Sn 5p": {"electrons_per_atom": 2.5, "centre_eV": -5.18, "lower_mark_eV": -7.6, "upper_mark_eV": -2.0}}, "states_at_the_fermi_level_per_eV_per_atom": 0.75, "mean_states_per_eV_per_atom_in_ranges_from_the_fermi_level": {"−1.5 to 0 eV": 1.01, "−0.3 to 0 eV": 0.81, "0 to 0.3 eV": 0.58, "0 to 1.5 eV": 0.3}, "shares_at_the_fermi_level_percent": {"Pt 5d": 87, "Sn 5p": 2, "Sn 5s": 1, "the rest": 9}, "states_at_the_fermi_level_per_eV_per_atom_of_its_element": {"Pt 5d": 0.87, "Cd 4d": 0.012, "Sn 5s": 0.078, "Sn 5p": 0.11}}, "structure": {"cell": {"a": 5.661, "c": 4.032}, "sites": [["Pt", "2e", 0, 0.5, 0.5], ["Pt", "4j", 0.2511, 0.2511, 0], ["Cd", "1b", 0, 0, 0.5], ["Sn", "1d", 0.5, 0.5, 0.5]], "relaxed_in": "r²SCAN", "starting_structure": "a guess, made by putting other elements into another crystal's structure, and relaxing or resizing it with learned potentials"}, "ground_state": {"method": "r²SCAN", "program": "our DFT code", "energy_above_hull_meV_per_atom": 0, "magnetic_order": "none"}, "notes_on_the_results": {"notes": ["Within 1.5 eV of the Fermi level the density of states, per eV and atom and averaged over about 0.1 eV, is highest (1.67) at −1.35 eV. Within 1.5 eV of the Fermi level it is lowest (0.088) at +0.75 eV."]}, "run_times": {"this_property": ["Our DFT code, r²SCAN single point with density of states (8 atoms, 441 k-points, 2,304-point k-mesh for the density of states): 9 s on 16 vCPUs (AMD EPYC)."]}}